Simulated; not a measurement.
{"material": "amorphous SiO₂/largely crystalline HfO₂ with an oxide layer of 50% Gd and 50% Zr", "family": "dipole layers between amorphous silica and largely crystalline hafnia", "design": {"dopant": "Gd", "codopant": "Zr", "share": 50}, "added_cations_1e14_per_cm2": {"Gd": 3.63, "Zr": 3.63}, "method": "Learned potentials made this structure. NEP89 quenched the two films, and PET-MAD relaxed them, and then, with every mass set to 25 u, melted the middle of the stack at 5000 K, held it at 3200 K for 4.5 ps, cooled it to 1400 K in 9 ps and then to 100 K, and relaxed it. r²SCAN in VASP at 420 eV (PAW, Γ point, dipole correction) then relaxed it for up to 12 steps, towards 0.12 eV/Å. Atoms tagged 0 stayed where the potentials put them, and those tagged 2 moved as one body. A threshold shift is the vacuum step of a blank, which is the same stack with a layer of HfO₂, less this stack's. The learned potential is poor for open 4f shells, so it melted Y in place of Gd, and only the DFT relaxation tells the two apart. There Gd is trivalent, with its 4f electrons held in the core, so their levels are left out of the gap. Our DFT code has no PAW file of Eu, Gd or Yb with 4f in the core, so VASP calculated these cells. The undoped ones are our DFT code's.", "check_against_measurements": "This method missed its check: for six elements, differences between mean shifts were 0.32 V off, where 0.25 was allowed and predicting no change gives 0.44. That supports a large change's direction, and not its size. The other quantities are unchecked. Measured with Gd alone, in other stacks: about −0.35 V from a cap of unknown dose, though +0.11 V without the gate's silicon overlayer (Caraveo-Frescas et al., Applied Physics Letters, 2012). No measured shift was compared for Zr.", "limits": "There is no silicon channel, gate metal or fixed charge, and the layer was put at the interface by hand. The potentials have no explicit long-range electrostatics. PET-MAD's energies favour large dipoles more than r²SCAN's do, so it probably exaggerates differences between layers. The slab's free faces can set its gap. The melt's height is fixed by an assumed volume for each oxide, which the added thickness mostly repeats.", "note": "This is one small glass. Its step scatters from glass to glass by 0.6 to 1.2 V, depending on the layer, so only the mean of many is a prediction. A state's shares are of its weight inside VASP's PAW spheres, and another division would give other shares.", "zero_of_the_shifts": "The blank only adds HfO₂ to HfO₂, which should shift nothing, yet its vacuum step lies 0.26 ± 0.05 V from that of the stack with no layer, for an unknown cause. So the zero of these shifts is unsure by about that much, and those from the blank were mostly more negative than the measured ones. This layer's mean shift is negative from the blank and positive from the stack with no layer, so the calculation doesn't show which way it moves a threshold.", "threshold_shift_of_all_cells_V": {"mean": -0.202, "standard_error": 0.063, "cells": 128, "mean_from_the_stack_with_no_layer": 0.063}, "r2SCAN": {"vacuum_step_hafnia_less_silica_eV": -1.263, "slab_gap_eV": 4.0, "highest_filled_state_shares": {"Si": 0.0, "O": 0.92, "Hf": 0.01, "Zr": 0.02, "Gd": 0.05}, "lowest_empty_state_shares": {"Si": 0.01, "O": 0.13, "Hf": 0.21, "Zr": 0.61, "Gd": 0.04}, "threshold_shift_V": -0.829, "largest_force_left_eV_per_angstrom": 0.174, "dopants": {"Gd": {"effective_coordination_number": 5.11, "oxygen_bond_angstrom": 2.275, "share_of_its_oxygens_on_Si": 0.24, "share_of_its_oxygens_on_Hf": 0.62}, "Zr": {"effective_coordination_number": 5.14, "oxygen_bond_angstrom": 2.091, "share_of_its_oxygens_on_Si": 0.33, "share_of_its_oxygens_on_Hf": 0.39}}, "Si_O_Si_bridges": 44, "oxygens_on_one_Si": 8, "O_O_bonds": 0}, "structure_from_the_learned_potentials": {"cell_angstrom": [10.5, 10.5, 29.0], "elements": "Si O Si Si Si O O O O Si O O Si O O O O O Si O O Si O O Si Si O Si O Si O O O O Si O O Si O Si O O O Si Si O Si Si Si O Si O O O Si O O O O O O O O Si O O O O O Si O O O Hf Hf Hf Hf Hf Hf O Hf O Hf O O O O O Hf Hf O O O O Hf O O O Hf O O O O O Hf O O O O Hf Hf Hf Hf O O O O O O O O Hf O Hf O O O Hf O O O O Hf O O O O Hf O Hf O O Hf O O O Zr O O Zr Gd O Zr Gd O O Zr Gd O O O O O Gd O O", "tags": "1111011000111011111000110010011000100100011110010011110001100100001101111212212111112121222112222111121212112122121122111121122111221122222212221111111111111111111111", "positions_angstrom": [[0.399, 6.873, 11.1], [7.706, 8.224, 13.198], [6.599, 8.102, 11.965], [2.62, 7.858, 9.235], [8.864, 7.868, 6.226], [10.16, 2.601, 11.838], [1.853, 7.453, 10.616], [5.533, 2.681, 6.563], [7.373, 4.471, 5.923], [2.384, 2.802, 8.779], [0.811, 0.588, 13.827], [9.152, 4.018, 10.113], [5.308, 5.132, 11.666], [10.433, 10.126, 8.454], [3.188, 0.4, 12.34], [9.017, 1.33, 9.654], [9.757, 7.329, 9.993], [3.116, 1.563, 9.504], [8.244, 7.426, 9.357], [9.747, 3.645, 5.275], [7.304, 3.575, 8.368], [9.928, 2.061, 5.655], [5.837, 6.643, 12.052], [10.481, 7.436, 12.569], [4.35, 5.27, 8.683], [6.373, 3.944, 7.074], [3.313, 9.336, 9.31], [0.784, 9.171, 7.442], [3.167, 4.187, 8.564], [2.939, 4.314, 13.482], [3.83, 4.366, 14.83], [6.188, 0.344, 5.545], [8.029, 0.079, 7.39], [1.421, 7.861, 8.128], [0.094, 3.783, 10.749], [2.064, 2.247, 7.316], [4.922, 0.519, 7.897], [6.715, 2.54, 12.74], [10.311, 8.581, 6.305], [8.949, 4.845, 6.056], [3.718, 6.763, 8.763], [3.289, 1.01, 14.799], [0.567, 5.242, 11.226], [8.42, 4.604, 8.855], [4.084, 0.285, 9.261], [1.906, 10.106, 6.759], [2.13, 1.106, 6.182], [9.046, 1.47, 11.244], [5.07, 1.144, 6.397], [5.334, 5.141, 7.415], [4.798, 0.235, 12.072], [5.491, 9.261, 12.354], [5.112, 0.376, 10.49], [7.653, 5.931, 9.336], [7.746, 10.481, 5.784], [3.649, 1.097, 5.599], [9.071, 6.394, 5.551], [5.186, 4.997, 10.055], [6.31, 4.066, 12.379], [9.815, 1.931, 7.284], [0.899, 1.515, 5.184], [5.5, 1.461, 12.902], [9.45, 4.824, 7.613], [9.256, 0.728, 8.223], [8.181, 7.773, 7.711], [7.981, 8.925, 5.345], [3.844, 4.701, 12.193], [7.577, 2.026, 11.502], [8.751, 1.072, 5.067], [2.338, 1.179, 13.557], [7.316, 8.244, 10.461], [1.107, 3.139, 9.698], [1.856, 8.989, 19.645], [7.09, 9.127, 23.504], [5.384, 7.591, 18.546], [8.84, 6.543, 22.405], [5.338, 1.292, 22.402], [3.531, 5.027, 19.799], [5.338, 6.541, 22.406], [5.201, 3.825, 20.004], [6.945, 5.022, 19.85], [3.655, 1.155, 18.295], [8.83, 2.151, 18.439], [3.897, 8.969, 18.066], [1.837, 10.422, 23.873], [6.081, 9.978, 15.526], [0.093, 5.135, 21.926], [1.906, 6.3, 20.384], [0.089, 9.13, 23.504], [1.838, 6.542, 22.409], [0.085, 10.384, 21.92], [3.826, 3.953, 17.831], [8.776, 7.236, 16.3], [3.587, 10.379, 21.918], [0.089, 3.878, 23.506], [7.09, 2.405, 22.114], [1.836, 2.728, 23.93], [5.323, 6.344, 20.252], [8.876, 7.446, 18.249], [5.394, 9.022, 20.047], [10.17, 3.576, 18.713], [8.84, 7.979, 23.932], [1.812, 0.963, 20.228], [5.338, 10.42, 23.875], [7.119, 10.081, 19.732], [0.09, 7.66, 22.114], [5.248, 6.88, 16.377], [7.077, 0.898, 18.157], [8.837, 10.421, 23.879], [3.597, 10.21, 19.785], [8.84, 1.292, 22.404], [3.589, 9.128, 23.503], [0.1, 10.056, 19.775], [1.838, 7.982, 23.933], [10.482, 0.83, 18.217], [7.039, 8.732, 17.993], [7.091, 10.378, 21.919], [3.588, 7.654, 22.117], [2.059, 9.537, 16.542], [10.432, 8.92, 17.817], [5.518, 2.033, 16.499], [5.393, 2.382, 18.539], [0.088, 2.412, 22.112], [3.794, 5.494, 16.453], [0.267, 6.505, 18.333], [7.09, 7.654, 22.115], [8.836, 5.17, 23.876], [1.864, 7.956, 17.84], [8.806, 1.04, 20.231], [7.276, 3.428, 18.692], [5.339, 2.728, 23.929], [3.585, 5.127, 21.923], [0.297, 5.164, 19.816], [5.382, 1.064, 20.2], [7.086, 5.128, 21.921], [3.588, 2.405, 22.115], [5.337, 5.169, 23.878], [3.587, 3.876, 23.506], [8.84, 2.729, 23.932], [1.836, 1.294, 22.401], [8.854, 5.986, 20.177], [5.339, 7.979, 23.929], [7.089, 3.876, 23.504], [1.838, 5.171, 23.885], [10.04, 4.831, 14.878], [8.85, 8.925, 19.866], [0.553, 6.458, 14.67], [9.334, 0.063, 11.926], [7.044, 6.267, 18.344], [9.61, 9.273, 13.405], [7.0, 8.026, 15.53], [2.157, 2.852, 13.286], [0.311, 10.388, 16.158], [10.085, 2.749, 14.632], [0.943, 1.866, 16.153], [8.868, 10.269, 15.061], [7.13, 1.19, 15.723], [4.117, 0.041, 16.37], [2.059, 6.527, 16.177], [7.631, 2.41, 14.082], [1.891, 5.534, 13.587], [0.299, 8.548, 14.858], [3.5, 6.493, 18.346], [1.697, 2.338, 18.276], [1.936, 3.853, 19.798], [8.792, 2.122, 16.433]]}, "structure_after_r2SCAN": {"cell_angstrom": [10.5, 10.5, 29.0], "elements": "Si O Si Si Si O O O O Si O O Si O O O O O Si O O Si O O Si Si O Si O Si O O O O Si O O Si O Si O O O Si Si O Si Si Si O Si O O O Si O O O O O O O O Si O O O O O Si O O O Hf Hf Hf Hf Hf Hf O Hf O Hf O O O O O Hf Hf O O O O Hf O O O Hf O O O O O Hf O O O O Hf Hf Hf Hf O O O O O O O O Hf O Hf O O O Hf O O O O Hf O O O O Hf O Hf O O Hf O O O Zr O O Zr Gd O Zr Gd O O Zr Gd O O O O O Gd O O", "tags": "1111011000111011111000110010011000100100011110010011110001100100001101111212212111112121222112222111121212112122121122111121122111221122222212221111111111111111111111", "positions_angstrom": [[0.428, 6.842, 11.08], [7.834, 8.168, 13.137], [6.686, 8.05, 11.953], [2.627, 7.865, 9.228], [8.864, 7.868, 6.226], [10.191, 2.589, 11.839], [1.87, 7.463, 10.616], [5.533, 2.681, 6.563], [7.373, 4.471, 5.923], [2.384, 2.802, 8.779], [0.929, 0.474, 13.742], [9.153, 4.007, 10.123], [5.35, 5.092, 11.653], [10.433, 10.126, 8.454], [3.257, 0.284, 12.254], [9.048, 1.332, 9.654], [9.784, 7.302, 9.978], [3.163, 1.588, 9.515], [8.269, 7.416, 9.346], [9.747, 3.645, 5.275], [7.304, 3.575, 8.368], [9.928, 2.061, 5.655], [5.936, 6.582, 12.043], [10.512, 7.361, 12.56], [4.35, 5.27, 8.683], [6.373, 3.944, 7.074], [3.302, 9.35, 9.3], [0.784, 9.171, 7.442], [3.167, 4.187, 8.564], [2.98, 4.236, 13.446], [3.92, 4.274, 14.762], [6.188, 0.344, 5.545], [8.029, 0.079, 7.39], [1.421, 7.861, 8.128], [0.104, 3.765, 10.733], [2.064, 2.247, 7.316], [4.922, 0.519, 7.897], [6.753, 2.472, 12.741], [10.311, 8.581, 6.305], [8.949, 4.845, 6.056], [3.718, 6.763, 8.763], [3.416, 0.882, 14.705], [0.612, 5.218, 11.177], [8.427, 4.594, 8.86], [4.099, 0.284, 9.264], [1.906, 10.106, 6.759], [2.13, 1.106, 6.182], [9.091, 1.44, 11.244], [5.07, 1.144, 6.397], [5.334, 5.141, 7.415], [4.877, 0.15, 12.031], [5.558, 9.186, 12.338], [5.181, 0.312, 10.451], [7.668, 5.924, 9.34], [7.746, 10.481, 5.784], [3.649, 1.097, 5.599], [9.071, 6.394, 5.551], [5.203, 4.977, 10.043], [6.316, 3.992, 12.379], [9.815, 1.931, 7.284], [0.899, 1.515, 5.184], [5.547, 1.383, 12.87], [9.45, 4.824, 7.613], [9.256, 0.728, 8.223], [8.181, 7.773, 7.711], [7.981, 8.925, 5.345], [3.863, 4.725, 12.173], [7.613, 1.966, 11.498], [8.751, 1.072, 5.067], [2.45, 1.074, 13.478], [7.345, 8.238, 10.436], [1.087, 3.097, 9.672], [2.155, 8.839, 19.561], [7.416, 8.923, 23.367], [5.684, 7.438, 18.432], [9.166, 6.339, 22.268], [5.664, 1.088, 22.266], [3.835, 4.874, 19.667], [5.664, 6.337, 22.27], [5.508, 3.675, 19.856], [7.258, 4.872, 19.716], [3.994, 1.004, 18.235], [9.153, 1.989, 18.331], [4.189, 8.819, 17.975], [2.163, 10.218, 23.737], [6.312, 9.84, 15.42], [0.419, 4.931, 21.789], [2.218, 6.134, 20.258], [0.415, 8.926, 23.368], [2.164, 6.338, 22.273], [0.411, 10.18, 21.784], [4.086, 3.853, 17.716], [9.189, 7.111, 16.179], [3.913, 10.175, 21.782], [0.415, 3.674, 23.37], [7.416, 2.201, 21.978], [2.162, 2.524, 23.794], [5.639, 6.174, 20.117], [9.198, 7.293, 18.157], [5.72, 8.853, 19.918], [10.46, 3.419, 18.628], [9.166, 7.775, 23.795], [2.127, 0.786, 20.113], [5.664, 10.216, 23.739], [7.434, 9.906, 19.616], [0.416, 7.456, 21.978], [5.504, 6.735, 16.284], [7.389, 0.743, 18.054], [9.163, 10.217, 23.743], [3.9, 10.04, 19.675], [9.166, 1.088, 22.268], [3.915, 8.924, 23.366], [0.4, 9.904, 19.662], [2.164, 7.778, 23.796], [10.789, 0.691, 18.114], [7.356, 8.573, 17.864], [7.417, 10.174, 21.782], [3.914, 7.45, 21.981], [2.298, 9.442, 16.529], [10.714, 8.777, 17.75], [5.778, 1.892, 16.438], [5.734, 2.206, 18.466], [0.414, 2.208, 21.975], [4.019, 5.396, 16.369], [0.567, 6.367, 18.245], [7.416, 7.45, 21.979], [9.162, 4.966, 23.74], [2.149, 7.829, 17.776], [9.129, 0.861, 20.108], [7.605, 3.257, 18.619], [5.665, 2.524, 23.792], [3.911, 4.923, 21.786], [0.605, 5.002, 19.706], [5.724, 0.884, 20.097], [7.412, 4.924, 21.784], [3.914, 2.201, 21.979], [5.663, 4.965, 23.742], [3.913, 3.672, 23.37], [9.166, 2.525, 23.796], [2.162, 1.09, 22.264], [9.161, 5.824, 20.057], [5.665, 7.775, 23.793], [7.415, 3.672, 23.368], [2.164, 4.967, 23.749], [10.112, 4.753, 15.001], [9.152, 8.754, 19.757], [0.615, 6.397, 14.788], [9.418, 0.032, 11.907], [7.364, 6.124, 18.215], [9.81, 9.221, 13.348], [7.29, 7.888, 15.456], [2.265, 2.74, 13.213], [0.561, 10.282, 16.071], [10.284, 2.719, 14.547], [1.179, 1.784, 16.033], [9.036, 10.062, 15.058], [7.386, 1.026, 15.669], [4.357, -0.084, 16.253], [2.286, 6.449, 16.112], [7.707, 2.321, 14.057], [1.825, 5.334, 13.622], [0.591, 8.522, 14.756], [3.79, 6.373, 18.249], [2.042, 2.199, 18.132], [2.236, 3.718, 19.682], [9.077, 1.945, 16.34]]}, "run_times": ["melt and quench of 2 cells with the learned potential PET-MAD, 64 runs (166 atoms): 2,068 to 4,930 s each on 4 vCPUs (AMD EPYC, Intel Xeon).", "r²SCAN relaxation in VASP, 128 runs (166 atoms): 1,004 to 11,550 s each on 16 vCPUs (AMD EPYC, Intel Xeon).", "HSE06 single point in VASP, 4 runs (166 atoms): 1,607 to 2,056 s each on 16 vCPUs (AMD EPYC, Intel Xeon)."]}